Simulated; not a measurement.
{"formula": "V3AlC", "space_group": "Pnma", "property": "magnetic moments under pressure", "method": {"name": "r²SCAN, from cells of slightly less and more volume with the shape and atoms relaxed, at 0 K", "program": "dft", "known_error": "In our tests of r²SCAN on three strongly magnetic metals, the net moment's fall with pressure was within 12% of the measured one in two of them, but three times too small in YFe₂, and in 29 crystals whose d ln m/d ln V was 1 or more, another meta-GGA found no magnetic order in half, and typically differed by a factor of two in the rest."}, "caution": "Some of these results are doubtful; see the notes after them.", "values": {"log_moment_slope_with_log_volume": null, "hydrostatic_bulk_modulus_GPa": 170}, "structure": {"cell": {"a": 8.796, "b": 2.999, "c": 9.222}, "sites": [["V", "4c", 0.0775, 0.25, 0.2497], ["V", "4c", 0.1793, 0.25, 0.7142], ["V", "4c", 0.3739, 0.25, 0.4724], ["Al", "4c", 0.375, 0.25, 0.983], ["C", "4c", 0.0216, 0.25, 0.8661]], "relaxed_in": "r²SCAN", "starting_structure": "a calculated one from the Alexandria database"}, "ground_state": {"method": "r²SCAN", "program": "dft", "energy_above_hull_meV_per_atom": 119, "magnetic_order": "antiferromagnetic", "kind_of_order_is_decided_in_this_method": false}, "notes_on_the_results": {"notes": ["With 2% less and more volume (steps of 0.02 in ln V), and the shape and atoms relaxed, in the same magnetic order, the pressure changes by +3.69 and −3.10 GPa, which is a bulk modulus of 170 GPa. Each 1% of volume changes a by 0.45%, b by 0.21% and c by 0.34%.", "The moments are lost when squeezed, so no slope is given. From the squeezed cell to the stretched one, the integral of the spin density's size is 0.000, 0.141 and 0.272 μB per atom.", "In this method a strain lowers the structure's energy, so it is mechanically unstable, and these results are for it with its symmetry kept.", "The remaining notes are on the crystal's structure and ground state.", "The magnetic order is undecided, since the lowest states are too close to rank with confidence. DFT often gives a metal weak moments that the real one lacks, so this one's may not be real."]}, "run_times": {"this_property": ["r²SCAN relaxation in a fixed cell, 10 runs (20 atoms, 352 k-points, spin-polarised): from 3.2 min (3 steps) to 6.1 min (4 steps) on 16 vCPUs (Intel Xeon), summing to 47 min."]}}